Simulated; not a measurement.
{"formula": "Sc3Zr2Fe2", "space_group": "C2/m", "property": "magnetocrystalline anisotropy and orbital moments", "method": {"name": "r²SCAN with spin–orbit coupling, in the projected form, by second variation, summed by tetrahedra", "program": "dft", "known_error": "On 20 ferromagnetic metals in our tests, given their measured structures and orders, it had the measured easy direction for 16 and the anisotropy constant within a factor of two for 10, but another order can reverse its sign. r²SCAN has no unique form for spins that can tilt. On 60 random magnets with small cells, in the DFT code but with smearing, older PAW data and coarser k-meshes, the spin–orbit part in its multicollinear form, which we trust less, differed from the projected form's by a median of 21%, and had the other sign for 6. In the projected form, second variation came within 10% of self-consistent runs for 56 of the 58 of those that had both."}, "notes": ["These values belong to the calculated collinear order, which may well not be the real one, and another order would have others.", "The anisotropy is for 0 K, and includes the dipolar energy. We haven't tested the orbital moments against measurements.", "An element's sites are numbered as they come in the structure.", "The remaining notes are on the crystal's structure and ground state.", "r²SCAN puts the magnetic metals Cr, Fe and Co too low in energy beside many of their compounds, so one that has been made can seem unstable, most of all where that element is among its competing phases.", "r²SCAN can give a metal moments that are too large, or that the real one lacks, and can choose the wrong order."], "values": {"anisotropy_constant_MJ_per_m3": 0.15, "anisotropy_energy_meV_per_magnetic_atom": 0.067, "easy_axis": "[−0.05 0 1]", "hard_axis": "[302]", "direction_is_clear_of_the_k_point_error": true, "orbital_moments_μB": {"spins along [−0.05 0 1]": {"Sc2": 0.0, "Zr": -0.012, "Fe": 0.038}, "spins along b": {"Sc2": 0.003, "Zr": -0.005, "Fe": 0.04}}}, "structure": {"cell": {"a": 11.319, "b": 3.461, "c": 7.83, "beta": 113.77}, "sites": [["Sc", "2a", 0, 0, 0], ["Sc", "4i", 0.1195, 0, 0.4374], ["Zr", "4i", 0.3421, 0, 0.1845], ["Fe", "4i", 0.3205, 0, 0.7928]], "relaxed_in": "r²SCAN", "starting_structure": "a calculated one from the Alexandria database"}, "ground_state": {"method": "r²SCAN", "program": "dft", "energy_above_hull_meV_per_atom": 148, "magnetic_order": "antiferromagnetic"}, "notes_on_the_results": {"notes": ["In the calculated order, spins are parallel out to 3.46 Å, and opposed in all of the Fe–Fe pairs at 4.05 Å and in all at 4.50 Å. The real crystal's pattern can be another.", "Spin–orbit coupling is added to the collinear state by second variation. In r²SCAN the spin moments within atomic spheres are Sc2 ±0.03, Zr ±0.24, Fe ±1.98 μB.", "The easiest direction is [−0.05 0 1]. Spins along b cost 0.067 meV per magnetic atom more, and along [302], the hardest, 0.076. The barrier between the first two is K = 0.153 MJ/m³, to within about 0.033 from the k-points and how they are summed.", "In meV per magnetic atom, the energy along b less that along [−0.05 0 1] is made of +0.072 from spin–orbit coupling in second variation with smearing, +0.001 from removing the smearing and −0.006 from the dipolar fields between the atoms (without a sample's shape). Half the change in each element's spin–orbit energy is Sc −0.001, Zr −0.021, Fe +0.093. That splits what two elements cause together equally between them, and would add up to the first part if second order were exact.", "Orbital moments are means over a site's atoms, projected on orthogonalised (Löwdin) atomic orbitals, in second variation, and positive where parallel to the atom's spin.", "The dipolar part is summed over the spin density of the run without spin–orbit coupling. It leaves out each atom's field on itself, taking an atom to be all the points that lie nearest to it. With touching spheres as the atoms, it would be −0.007 meV per magnetic atom, in place of −0.006.", "In its projected form, r²SCAN sees the spin density only along the direction that is being tested, so a tilt of the spins away from that direction has no exchange field.", "The finest k-mesh has 2,304 points. The directions' energies are summed on it by tetrahedra, which have no smearing but converge more slowly with the k-mesh. The density, the spin and orbital moments and the elements' shares have a Gaussian smearing of 0.1 eV. The PAW data and the cutoff, of 561 eV, are the defaults of the DFT code."]}, "run_times": {"this_property": ["r²SCAN single point (7 atoms, 288 k-points, spin-polarised): 55 s on 4 vCPUs (Intel Xeon).", "NumPy and SciPy, dipolar sum over the spin density: 4 s on 4 vCPUs (Intel Xeon).", "r²SCAN single point with force-theorem magnetic anisotropy, continued from the converged state (7 atoms, 288 k-points, 2,304-point k-mesh for the non-self-consistent bands, spin-polarised): 7.3 min on 4 vCPUs (Intel Xeon).", "Together these used 33 vCPU-minutes."]}}